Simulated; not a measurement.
{"formula": "LiPtCl4", "space_group": "C2/c", "property": "band gap", "method": {"name": "HSE06, without phonons or spin–orbit coupling", "program": "dft", "known_error": "In our one test on a magnet of a 4d or 5d metal HSE06's gap was about 2 eV wider than the measured one, and in 44 magnetic insulators of 3d metals it missed by 0.7 eV on average."}, "notes": ["Whether the gap is direct is judged in the zone of the magnetic cell, which is 4 times as large as the crystal's primitive cell and folds its bands.", "Spin–orbit coupling, which is left out, may change this gap.", "The remaining notes are on the crystal's structure and ground state.", "The magnetic orders were compared without spin–orbit coupling, which is strong on Pt, and can change which is lowest.", "r²SCAN+rVV10 can choose the wrong magnetic order, or give one to a crystal that really has none."], "values": {"band_gap_eV": 2.05, "gap_type": "direct", "least_direct_gap_eV": 2.05, "band_gap_with_spin_orbit_eV": null, "sizes_of_the_largest_moments_within_atomic_spheres_μB": {"Pt": 0.54, "Cl": 0.15}}, "structure": {"cell": {"a": 15.126, "b": 3.671, "c": 12.297, "beta": 131.73}, "sites": [["Li", "4e", 0, 0.4866, 0.25], ["Pt", "4a", 0, 0, 0], ["Cl", "8f", 0.1171, 0.0121, 0.9398], ["Cl", "8f", 0.1217, 0.4394, 0.179]], "relaxed_in": "r²SCAN+rVV10", "starting_structure": "a calculated one from the Alexandria database"}, "ground_state": {"method": "r²SCAN+rVV10", "program": "dft", "energy_above_hull_meV_per_atom": 68, "band_gap_eV": 1.04, "band_gap_with_spin_orbit_eV": 0.98, "magnetic_order": "antiferromagnetic"}, "notes_on_the_results": {"notes": ["HSE06 with spin–orbit coupling isn't set up here for magnets. The change that the coupling makes in r²SCAN+rVV10 would leave a gap of 1.99 eV, but what it does to this partly filled shell there needn't hold in HSE06."]}, "run_times": {"this_property": ["HSE06 single point with band energies (48 atoms, 6 k-points, bands at 6 k-points, spin-polarised): 3.4 min on 32 vCPUs (Intel Xeon)."]}}